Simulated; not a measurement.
{"formula": "SrMgPd2Al", "space_group": "I-4m2", "property": "electric field gradients and quadrupole couplings", "method": {"name": "r²SCAN", "program": "our DFT code", "known_error": "In our tests on 74 crystals, 83 quadrupole couplings of various elements lay typically 10% from the measured ones, and within 25% four times in five, though small ones can be far off."}, "notes": ["The gradients are for atoms at rest. Vzz is the tensor's principal value of largest size. A coupling is the size of eQVzz/h, for the isotope's tabulated quadrupole moment Q (Stone, IAEA, INDC(NDS)-0833, 2021).", "The gradient at Pd is what is left of large parts that cancel. In our repeats of gradients over 0.3 × 10²¹ V/m² that passed our other checks, our DFT code's and VASP's sizes differed by over a quarter at 3 of 36 sites of Pd and 12 of 55 of Pt."], "caution": "Some of these results are doubtful; see the notes after them.", "values": {"sites": {"Sr": {"Vzz_1e21_V_per_m2": 4.38, "asymmetry": 0.0, "isotope": "87Sr", "quadrupole_coupling_size_MHz": 32.3, "highest_NQR_line_MHz": 5.38}, "Mg": {"Vzz_1e21_V_per_m2": 0.78, "asymmetry": 0.0, "isotope": "25Mg", "quadrupole_coupling_size_MHz": 3.76, "highest_NQR_line_MHz": 1.13}, "Pd": {"Vzz_1e21_V_per_m2": 5.57, "asymmetry": 0.91, "isotope": "105Pd", "quadrupole_coupling_size_MHz": 88.9, "highest_NQR_line_MHz": 23.9}, "Al": {"Vzz_1e21_V_per_m2": -0.14, "asymmetry": 0.0, "Vzz_axis": "along c", "isotope": "27Al", "quadrupole_coupling_size_MHz": 0.504, "highest_NQR_line_MHz": 0.151}}}, "structure": {"cell": {"a": 4.283, "c": 11.442}, "sites": [["Sr", "2a", 0, 0, 0], ["Mg", "2c", 0, 0.5, 0.25], ["Pd", "4e", 0, 0, 0.3791], ["Al", "2d", 0, 0.5, 0.75]], "relaxed_in": "r²SCAN", "starting_structure": "a calculated one from the Alexandria database"}, "ground_state": {"method": "r²SCAN", "program": "our DFT code", "energy_above_hull_meV_per_atom": 45, "magnetic_order": "none"}, "notes_on_the_results": {"notes": ["By Löwdin's projections, Al's p orbital along the axis of Vzz holds 0.81 electrons, and the two across it 0.81 each on average. These counts move charge from anions to cations, so they compare only between sites with like neighbours, and to about 0.03 electron. In our tests an imbalance of under 0.2 electron followed the gradient poorly.", "At Sr, Mg and Pd, a coarser mesh of k-points may change the gradient by up to a quarter, or by 0.04 × 10²¹ V/m² where it is small.", "Where the asymmetry is near 1, Vzz's sign and axis say little."]}, "run_times": {"this_property": ["Our DFT code, r²SCAN single point with electric field gradients, 2 runs (5 atoms): 24 s (1,944 k-points) and 39 s (4,000 k-points) on 4 vCPUs (AMD EPYC).", "Our DFT code, r²SCAN single point (5 atoms, 864 k-points): 18 s on 4 vCPUs (AMD EPYC).", "Together these used 5.4 vCPU-minutes."]}}